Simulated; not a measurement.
{"formula": "Sr3InCrO6", "space_group": "R-3c", "property": "Bader charges", "method": {"name": "r²SCAN+U (U = 1 eV on Cr), with Bader's analysis of the density", "program": "our DFT code", "known_error": "In our tests on over 100 crystals, our DFT code's and VASP's mean charges of an element differed by 0.01 e in the median, and by about 0.3 e at most, in perchlorates, where our DFT code's match a calculation with all the electrons."}, "notes": ["A Bader charge is not an oxidation state: in a salt it's usually smaller, and in an alloy it also counts how the atoms share the space.", "Our own script averages the atoms' charges, and gives any maximum of the density on a bond between two like atoms of a non-metal or metalloid to those atoms.", "The remaining notes are on the crystal's structure and ground state.", "In our tests on oxides, the gap in r²SCAN with a U missed measured ones by 0.5 eV on average, and was about as often too wide as too narrow.", "r²SCAN+U can choose the wrong magnetic order, or give one to a crystal that really has none."], "structure": {"cell": {"a": 9.693, "c": 11.169}, "sites": [["Sr", "18e", 0.3661, 0, 0.25], ["In", "6a", 0, 0, 0.25], ["Cr", "6b", 0, 0, 0], ["O", "36f", 0.0207, 0.1729, 0.3886]], "relaxed_in": "r²SCAN+U (U = 1 eV on Cr)", "starting_structure": "a calculated one from the Materials Cloud three-dimensional crystals database, as copied in the data set Massive Atomic Diversity"}, "values": {"mean_charges_e": {"Sr": 1.59, "In": 1.8, "Cr": 1.78, "O": -1.39}, "mean_basin_volumes_Å3": {"Sr": 16.1, "In": 13.2, "Cr": 7.6, "O": 13.8}}, "ground_state": {"method": "r²SCAN+U", "program": "our DFT code", "energy_above_hull_meV_per_atom": 0, "magnetic_order": "antiferromagnetic"}, "run_times": {"this_property": ["Our DFT code, r²SCAN+U single point with Bader charges (22 atoms, 128 k-points, spin-polarised): 16 s on 16 vCPUs (AMD EPYC)."]}}